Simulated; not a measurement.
{"formula": "Li2EuSiSe4", "space_group": "I-42m", "property": "orbital make-up of the electronic states", "method": {"name": "r²SCAN, with Löwdin's projections of the states", "program": "our DFT code", "known_error": "In our tests on 61 crystals, our DFT code and VASP agreed within 0.05 eV on a centre and 1 point on a share nine times in ten, but another choice of orbitals often changes a share by 10 to 60% of itself, and typically moves a centre by 0.1 eV, or by 0.3 for an early metal's d and 0.7 for a metal's p."}, "notes": ["Our DFT code projects the states on free atoms' orbitals, made orthogonal by Löwdin's method, and our own script averages over energy, so counts and shares are approximate.", "A shell's centre is the mean energy of the middle 80% of its filled states, over all its element's atoms, and its marks are the means around their 10% and 90% points. Its count includes its share of the bonds, so a formally empty shell has one too.", "Energies are from the valence-band top, and states are counted down to −12 eV, or −17 for Eu 5d, Si 3p and Se 4p. A shell may have gaps between its marks, so its centre is a mean and needn't be a level. Weight in a distant band can pull a mark far out, and the centre too.", "The shares of the highest filled and the lowest empty state are means over any states that are degenerate with them. Those within 0.3 eV can differ, since a flatter band nearby can outweigh that state.", "The rest of the states lies in shells that aren't named, such as most elements' outer s, or in no orbital, as between the atoms. Most metals' empty p shells aren't projected on, so their neighbours' counts and shares take in part of that weight.", "The d shell of Eu is wide enough to take in part of the neighbours' states, so its weight in the filled states can be too high.", "These states are calculated without spin–orbit coupling, which would split Eu 4f and Se 4p.", "The remaining notes are on the crystal's structure and ground state.", "r²SCAN can make the volume of a compound of divalent Eu 5% too small.", "r²SCAN puts europium's filled 4f states too high, so the real gap may be much wider than r²SCAN's.", "r²SCAN can choose the wrong magnetic order, or give one to a crystal that really has none."], "values": {"filled_shells": {"Eu 5d": {"electrons_per_atom": 1.3, "centre_eV": null, "lower_mark_eV": null, "upper_mark_eV": -2.5}, "Eu 4f": {"electrons_per_atom": 7.0, "centre_eV": -0.04, "lower_mark_eV": -0.1, "upper_mark_eV": 0.0}, "Si 3p": {"electrons_per_atom": 2.3, "centre_eV": null, "lower_mark_eV": null, "upper_mark_eV": -4.2}, "Se 4p": {"electrons_per_atom": 4.8, "centre_eV": -3.73, "lower_mark_eV": -6.2, "upper_mark_eV": -2.4}}, "shares_within_0.3_eV_of_the_valence_band_top_percent": {"Eu 4f": 99, "Se 4p": 1}, "shares_within_0.3_eV_of_the_conduction_band_bottom_percent": {"Eu 5d": 34, "Se 4p": 24, "Eu 4f": 3, "Si 3p": 1, "the rest": 39}, "shares_of_the_highest_filled_state_percent": {"Eu 4f": 97, "Se 4p": 1, "Eu 5d": 1, "the rest": 1}, "shares_of_the_lowest_empty_state_percent": {"Eu 5d": 36, "Se 4p": 22, "Eu 4f": 3, "the rest": 39}}, "structure": {"cell": {"a": 6.841, "c": 7.947}, "sites": [["Li", "4d", 0, 0.5, 0.25], ["Eu", "2a", 0, 0, 0], ["Si", "2b", 0, 0, 0.5], ["Se", "8i", 0.1938, 0.1938, 0.3376]], "relaxed_in": "r²SCAN", "starting_structure": "a calculated one, made by putting other elements into a structure from the Materials Project or the Crystallography Open Database and relaxing it with the learned potential PET-OMat"}, "ground_state": {"method": "r²SCAN", "program": "our DFT code", "energy_above_hull_meV_per_atom": 4, "magnetic_order": "antiferromagnetic"}, "notes_on_the_results": {"notes": ["Part of Eu 5d lies far down, among the s bands, which pull its lower mark down to −14.2 eV, and can pull its centre too, which comes out at −5.35 eV, so neither is given as a value.", "Part of Si 3p lies far down, among the s bands, which pull its lower mark down to −14.1 eV, and can pull its centre too, which comes out at −7.45 eV, so neither is given as a value."]}, "run_times": {"this_property": ["Our DFT code, r²SCAN single point with density of states (16 atoms, 100 k-points, 448-point k-mesh for the density of states, spin-polarised): 65 s on 16 vCPUs (Intel Xeon)."]}}